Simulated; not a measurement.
{"formula": "BiSc2RuO8", "space_group": "Cmmm", "property": "magnetic ground state among collinear orders", "method": {"name": "r²SCAN", "program": "dft", "known_error": "On insulators without a U in our tests, it told rightly whether a magnet has a net moment or is an antiferromagnet in 124 of 135, missed measured ordered moments by 0.4 μB on average, and gave an order to 9 of 22 that really have none. Its competing phases and elements may have used one too. Put on one zero, their energies agreed within 0.13 meV per atom in nine of ten, but about one magnetic run in fifty ended in another state."}, "notes": ["The moments are spins alone, and a site's is that within a sphere whose radius is about 0.4 of its atom's shortest bond. That holds only a third to three quarters of a 4d or 5d ion's spin.", "A label such as O3 counts that element's sites, in the structure's order.", "The values with spin–orbit coupling rest on a further run, with no atom moved and the spins started along c. All the others leave it out.", "The magnetic orders were compared without spin–orbit coupling, which is strong on Ru, and can change which is lowest."], "caution": "Some of these results are doubtful; see the notes after them.", "structure": {"cell": {"a": 6.676, "b": 6.806, "c": 6.426}, "sites": [["Bi", "2a", 0, 0, 0], ["Sc", "4l", 0, 0.5, 0.2516], ["Ru", "2d", 0, 0, 0.5], ["O", "4g", 0.3123, 0, 0], ["O", "4h", 0.2811, 0, 0.5], ["O", "8n", 0, 0.1908, 0.2702]], "relaxed_in": "r²SCAN", "starting_structure": "a calculated one from the Alexandria database"}, "values": {"magnetic_order": "antiferromagnetic", "kind_of_order_is_decided_in_this_method": true, "net_moment_μB_per_formula_unit": 0.0, "site_moments_μB": {"Ru": [0.57, -0.57], "O3": [0.04, -0.04]}, "with_spin_orbit": {"sizes_of_spin_moments_μB": {"Ru": 0.56}}, "without_it_on_the_same_k_points": {"sizes_of_spin_moments_μB": {"Ru": 0.57}}, "list_of_orders": [{"order": "the ground state's order (spins opposed in all of the Ru–Ru pairs at 4.77 Å and all at 6.43 Å)", "energy_meV_per_magnetic_atom": -11.3}, {"order": "spins opposed in all of the Ru–Ru pairs at 4.77 Å and none at 6.43 Å", "energy_meV_per_magnetic_atom": -9.6}, {"order": "spins opposed in half of the Ru–Ru pairs at 4.77 Å and all at 6.43 Å", "energy_meV_per_magnetic_atom": -6.6}, {"order": "spins opposed in half of the Ru–Ru pairs at 4.77 Å and none at 6.43 Å", "energy_meV_per_magnetic_atom": -5.1}, {"order": "parallel spins", "energy_meV_per_magnetic_atom": 0}]}, "ground_state": {"method": "r²SCAN", "program": "dft", "energy_above_hull_meV_per_atom": 37}, "notes_on_the_results": {"notes": ["By their coarse meshes of k-points, the list's energies can be several meV off.", "Spins are opposed in all of the Ru–Ru pairs at 4.77 Å and in all at 6.43 Å.", "This is the lowest state found from seven collinear starts. The list's distances and energies, per Ru, are from rougher runs with fewer k-points, on the structure relaxed from parallel spins. With the full k-points, and relaxed only where that promised a gain, this state lies 11.4 meV per Ru below parallel spins. Relaxing this order promised next to no gain, so its structure is the one to which the parallel start relaxed. The list leaves out further states, from −1.0 up. In the list, the states at −6.6 and 0 are metals.", "Without a U, the gap in r²SCAN of a compound with moments on an open d shell can be several times too narrow."]}}